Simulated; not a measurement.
{"formula": "CuScO2", "space_group": "P6_3/mmc", "property": "point defect", "of": {"defect": "interstitial O"}, "method": {"name": "HSE06 supercell at one k-point, with the atoms held where r²SCAN left them after a search in PBEsol, and corrected for its size", "program": "VASP 6.6.1, with our DFT code for the band gap and the permittivities, and pydefect 0.10.1 for the correction", "known_error": "This sort of defect wasn't checked systematically, but donors' levels deeper than 0.1 eV were 0.3 eV from measured ones on average, and anion vacancies' 0.5 eV."}, "notes": ["Charges from +2 to −2 were calculated, in a supercell of 72 atoms whose images lie 9.6 Å apart. There, at one mean-value k-point, away from Γ, VASP relaxed 17 defect structures with PBEsol, and then, with r²SCAN, the best at each charge that the defect held. A relaxation stops, often at its first step in the second functional, once it is predicted to gain under 4 meV more in the first or 8 meV in the second, and that gain is counted. One that runs out of steps may have up to 50 meV left. The size correction (after Kumagai and Oba) uses a static permittivity of 8.0 to 14.7 by axis.", "VASP then ran HSE06 on six of the defect's structures and on the perfect cell, with the atoms held. Those are the states that were stable in r²SCAN or might become so, and the hybrid hasn't tested any other charge. The valence-band top is the perfect cell's highest level, moved by r²SCAN's step from its k-point to the true top, and the gap of 3.7 eV is HSE06's by our DFT code.", "Each charge's spin was chosen in PBEsol, at a k-point that splits degenerate levels, so a higher one may be the true one. Only its likeliest places were calculated, so a lower one may have been missed. Only the nearest neighbours are listed, so longer bonds may be left out.", "The remaining notes are on the crystal's structure and ground state.", "r²SCAN binds monovalent Cu in oxides too weakly against divalent Cu and the metal, by about 0.1 eV for each Cu atom in our test against measurement. So it makes Cu₂O unstable against CuO and Cu, though the real one is stable.", "r²SCAN puts Cu's and Ag's filled d levels too high, so such a compound's gap is typically 0.8 to 1.5 eV too narrow, and can close."], "caution": "Some of these results are doubtful; see the notes after them.", "structure": {"cell": {"a": 3.216, "c": 11.351}, "sites": [["Cu", "2c", "1/3", "2/3", 0.25], ["Sc", "2a", 0, 0, 0], ["O", "4f", "1/3", "2/3", 0.0895]], "relaxed_in": "r²SCAN", "starting_structure": "a measured one from the Crystallography Open Database"}, "values": {"host_band_gap_eV": 3.67, "stable_charges": [1, 0, -1, -2], "transition_levels": [{"charges": "+1/0", "above_valence_band_eV": 0.84, "below_conduction_band_eV": 2.82}, {"charges": "0/-1", "above_valence_band_eV": 1.69, "below_conduction_band_eV": 1.98}, {"charges": "-1/-2", "above_valence_band_eV": 2.27, "below_conduction_band_eV": 1.4}]}, "ground_state": {"method": "r²SCAN", "program": "our DFT code", "energy_above_hull_meV_per_atom": 12, "magnetic_order": "none"}, "notes_on_the_results": {"notes": ["As the Fermi level rises through the gap, the defect's charge goes from +1 to 0, then −1, then −2. (+1/0) lies 0.84 eV above the valence-band top and 2.82 eV below the conduction-band bottom. (0/−1) lies 1.69 eV above the valence-band top and 1.98 eV below the conduction-band bottom. (−1/−2) lies 2.27 eV above the valence-band top and 1.40 eV below the conduction-band bottom.", "Counting from the valence-band top, the study from r²SCAN's energies, in the same gap, has (+1/0) at 0.65 eV; (0/−1) at 1.63 eV; (−1/−2) at 2.29 eV.", "At a charge of −2, it has 1 Sc at 2.02 Å and 3 Cu at 2.06 Å. At a charge of −1, with one unpaired electron and 81% of the atoms' spin on two Cu and one O, it has 3 Cu at 1.95 to 2.13 Å and 1 Sc at 2.15 Å. At a charge of 0, with two unpaired electrons and 82% of the atoms' spin on three Cu and one O, it has 3 Cu at 1.96 Å and 1 Sc at 2.26 Å. At a charge of +1, with one unpaired electron and 80% of the atoms' spin on three Cu, it has 3 Cu at 1.92 Å and 1 Sc at 2.34 Å.", "HSE06 often makes so wide a gap too narrow, by a few tenths of an eV or, in the widest, by over 2 eV, so levels may lie further from one edge or both than is given, and one just inside the true gap may be missed."]}, "run_times": {"this_property": ["Our DFT code, r²SCAN single point (8 atoms, 98 k-points): 5 s on 4 vCPUs (AMD EPYC).", "Our DFT code, HSE06 single point with band energies (8 atoms, 98 k-points, bands at 4 k-points): 30 s on 16 vCPUs (AMD EPYC).", "Our DFT code, r²SCAN single point with band energies (8 atoms, 243 k-points, bands at 4 k-points): 5 s on 4 vCPUs (AMD EPYC).", "Our DFT code, r²SCAN DFPT Γ-point phonons, permittivity and Born charges with their ground state (8 atoms, 243 k-points, further k-points of its own for the field's response): 18 s on 16 vCPUs (AMD EPYC).", "pydefect, finite-size charge corrections, 27 runs: 2 to 4 s each on 4 vCPUs, summing to 69 s.", "Its runs, timed or not, include those on the perfect crystal, and the semilocal search for the defect's structures."]}}